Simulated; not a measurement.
{"what": "The least recoil energy that knocks F off a surface, as in sputtering and in the ion step of plasma atomic layer etching", "surface": "bare Mo(100), then modified (added F: 6 in the cell, or 7.6 per nm²)", "kick": "It's given to the F atom, along the outward normal.", "series": "Other records change the material, its ending, the modifier, its coverage, the kicked atoms or the angle.", "method": "Born–Oppenheimer molecular dynamics in plane-wave PAW DFT, with r²SCAN in VASP, a cutoff of 400 eV and no dipole correction. It has a shifted 2×2 mesh, Gaussian smearing of 0.2 eV, whose free energy it follows, and the PAW files F and Mo.", "search": "The kicked atoms are given one common velocity, and the rest start still, at 0 K. Velocity Verlet moves them on VASP's forces, with no thermostat and a time step that keeps each move under about 0.1 Å. As bonds stretch, the electrons are solved again from spin-polarised starts, and a lower state is taken. A trial near the threshold then goes back to about where that state became the lower. The energy that it still gains is added to the outward motion of the kicked atoms and their ligands. A trial ends once the leading atom has turned back, or has come clear, with whatever it carries, by 2.5 Å more than the covalent radii's sum and at least 4 Å, or by 0.8 Å less once it's over the whole slab and pulled by under 0.2 eV/Å. One that does neither in 1.6 ps or 700 steps, or that nears the slab's next image, counts as not leaving. One that is clear counts as leaving if it has energy to spare. That is its kinetic energy along the normal, less the binding that remains and the numerical drift of the total energy, of which a hot molecule, or one with atoms that weren't kicked, is charged only its rise's share. The binding comes from the slab and the fragment calculated apart, each neutral and as it stands. Kicks are tried until one that takes it off and one that doesn't lie within 6%. That assumes that a stronger kick never does less, which can fail where the atom runs into others or can take them with it. Where that seemed likely, a weaker kick was tried too.", "limits": "This is one site and one direction, and counts only the first flight. What leaves is taken to be neutral, and the electrons stay in their lowest state that was found. Their total spin is free to change, which a real flight may be too quick for, and would then cost more. There are no vibrations, which would spread the threshold, and no spin–orbit coupling, which would lower it for a heavy open-shell atom. It isn't the ion energy at which sputtering begins, since an ion passes on only part of its energy, and that has to be turned outwards.", "check_against_measurements": "Three thresholds in r²SCAN were checked against electron-beam damage. A threshold's largest part is the energy to free an atom, which was checked by 24 elements' cohesive energies, without zero-point or spin–orbit terms. In r²SCAN those are a mean of 0.36 eV (6%) off, and the differences between elements 0.51 eV (25%), of which 94% have the right sign. The three thresholds meet the marks that were set beforehand, but those differences miss theirs, of 20%, so a comparison between elemental solids is rough. Its bonds to other elements weren't checked.", "slab": "Mo₅₆F₆, over 79 Å². The slab was cut from the bulk crystal, with 7 atomic layers. The lowest 2 are held at the bulk's places. The modified layer is the lowest, in r²SCAN+rVV10 in our DFT code, of those that learned potentials proposed after 7,139 trial structures. A plasma leaves a layer that is less ordered, and often thicker. Its lattice is r²SCAN+rVV10's, from our DFT code. Its free atoms were relaxed in r²SCAN in VASP, to a largest force of 0.02 eV/Å.", "threshold_in_r²SCAN": {"eV": 5.81, "between_eV": [5.742, 6.058], "found": "where the spare energy vanishes, by interpolation", "the_F_leaves_just_above_it_as": "F", "ratio_to_the_frozen_removal_energy": 1.04}, "doubts": ["Some of these results are doubtful; see the notes after them."], "the_kicked_atoms": {"about": "In r²SCAN, before the kick. Bonds are judged by distance, up to 1.25 times the covalent radii's sum, but none is counted between a compound's cations, and only one for an H on a non-metal. Bader's charges scatter by about 0.1 e between like atoms.", "kicked_mass_Da": 19.0, "depth_of_the_F_under_the_highest_atom_Å": 0.01, "bonds_to_the_rest_Å": {"F–Mo": [2.07, 2.18]}, "Bader_charges_e": {"the_kicked_F": -0.67, "mean_of_the_atoms_that_hold_it": {"Mo": 0.43}}}, "frozen_removal_energy": {"about": "The energy to take the kicked atoms far away with every atom frozen, theirs and the slab's, as single points on the r²SCAN structure. The slab and the free atoms are each neutral, and each the lowest that a few starting spins led to. The other methods start from r²SCAN's electronic states, and only rVV10 has long-range dispersion. Nothing relaxes, so it's more than a desorption energy.", "eV": {"r²SCAN": 5.59, "r²SCAN+rVV10": 5.67, "PBEsol": 5.88, "RPBE": 5.17}, "the_methods": "agree that it costs energy", "spread_eV": 0.71, "spread_%_of_r²SCAN's": 12.7, "moments_in_r²SCAN_μB": {"free F": 1, "the slab that is left": 0.0}}, "trials_in_r²SCAN": [{"kick_eV": 5.742, "outcome": "F comes clear, but would fall back", "after_fs": 68, "steps_calculated": 36, "highest_rise_Å": 3.0, "kinetic_energy_along_the_normal_eV": 0.78, "binding_that_remains_eV": 0.87, "spare_eV": -0.06, "gained_by_changes_of_spin_state_eV": 0.03, "drift_of_the_total_energy_%_of_the_kick": -0.4}, {"kick_eV": 6.058, "outcome": "F leaves", "after_fs": 42, "steps_calculated": 26, "highest_rise_Å": 2.3, "kinetic_energy_along_the_normal_eV": 1.3, "binding_that_remains_eV": 1.15, "spare_eV": 0.22, "drift_of_the_total_energy_%_of_the_kick": -1.1}, {"kick_eV": 8.123, "outcome": "F leaves", "after_fs": 35, "steps_calculated": 32, "highest_rise_Å": 2.5, "kinetic_energy_along_the_normal_eV": 3.43, "binding_that_remains_eV": 1.08, "spare_eV": 2.35, "gained_by_changes_of_spin_state_eV": 0.02, "drift_of_the_total_energy_%_of_the_kick": 0.0}], "the_slowest_flight_that_left": {"about": "In r²SCAN, after the kick of 6.058 eV. The rise, the kinetic energy and the pull are along the normal, for the centre of mass of the kicked atoms with any ligands that hung on them, less any that have broken away. Their moment is that within the PAW spheres, which hold only part of it.", "columns": ["fs", "rise_Å", "kinetic_energy_eV", "the_cell's_potential_energy_eV", "pull_back_eV_per_Å", "moment_μB"], "rows": [[7.08, 0.54, 5.01, 1.04, 2.96, 0.0], [15.23, 1.07, 3.46, 2.54, 2.8, 0.0], [23.38, 1.51, 2.43, 3.52, 1.96, 0.0], [35.24, 2.04, 1.56, 4.33, 1.67, 0.0]], "hardest_pull_eV_per_Å": 3.02, "at_a_rise_of_Å": 0.63, "as_F_comes_clear": {"angle_from_the_normal_deg": 6, "kinetic_energy_of_its_sideways_motion_eV": 0.02, "kinetic_energy_of_the_slab_eV": 0.08, "largest_move_of_an_atom_of_the_slab_Å": 0.08}}, "least_energy_of_a_particle_that_could_give_the_kick": {"about": "By the kinematics of one elastic head-on collision, from the r²SCAN threshold. They hold only for one direct hit from behind the atom, as by an electron that has crossed a thin foil, and aren't thresholds for a plasma's ions.", "an_ion_eV": {"He": 10.1, "Ne": 5.82, "Ar": 6.65, "Kr": 9.64, "Xe": 13.2}, "an_electron_keV": 48.1}, "tests_of_the_method": {"The frozen removal energy in r²SCAN on a shifted 4×4 mesh": {"eV": 5.6, "difference_eV": 0.01, "difference_%": 0.1}, "The frozen removal energy in r²SCAN with harder or semicore PAW files at 600 eV": {"eV": 5.61, "difference_eV": 0.02, "difference_%": 0.3}}, "structure": {"about": "In Å, with atoms counted from 0.", "cell": [[8.893, 0.0, 0.0], [0.0, 8.893, 0.0], [0.0, 0.0, 24.9]], "symbols": ["Mo", "Mo", "Mo", "Mo", "Mo", "Mo", "Mo", "Mo", "Mo", "Mo", "Mo", "Mo", "Mo", "Mo", "Mo", "Mo", "Mo", "Mo", "Mo", "Mo", "Mo", "Mo", "Mo", "Mo", "Mo", "Mo", "Mo", "Mo", "Mo", "Mo", "Mo", "Mo", "Mo", "Mo", "Mo", "Mo", "F", "Mo", "Mo", "Mo", "Mo", "Mo", "Mo", "Mo", "Mo", "Mo", "Mo", "Mo", "Mo", "Mo", "Mo", "Mo", "Mo", "Mo", "Mo", "Mo", "Mo", "F", "F", "F", "F", "F"], "positions": [[0.0, 2.223, 2.0], [2.223, 4.446, 2.0], [0.0, 6.67, 2.0], [2.223, 0.0, 2.0], [4.446, 2.223, 2.0], [6.67, 4.446, 2.0], [4.446, 6.67, 2.0], [6.67, 0.0, 2.0], [0.0, 0.0, 3.572], [2.223, 2.223, 3.572], [0.0, 4.446, 3.572], [2.223, 6.67, 3.572], [4.446, 0.0, 3.572], [6.67, 2.223, 3.572], [4.446, 4.446, 3.572], [6.67, 6.67, 3.572], [-0.002, 6.666, 5.11], [2.223, -0.001, 5.12], [4.447, 6.671, 5.12], [6.671, 0.003, 5.11], [-0.004, 4.441, 6.721], [2.223, 6.666, 6.704], [4.447, 4.45, 6.704], [6.673, 6.674, 6.721], [0.001, 2.208, 8.232], [2.216, 4.429, 8.246], [4.453, 2.24, 8.246], [6.668, 4.461, 8.232], [-0.011, -0.048, 9.865], [2.218, 2.199, 9.83], [4.451, 0.025, 9.831], [6.68, 2.271, 9.865], [0.158, 6.302, 11.313], [2.364, -0.035, 11.389], [4.305, 6.705, 11.39], [6.511, 0.368, 11.314], [1.237, 5.513, 12.895], [-0.002, 11.113, 5.11], [2.223, 4.445, 5.12], [4.447, 11.117, 5.12], [6.671, 4.449, 5.11], [-0.004, 8.888, 6.721], [2.223, 11.113, 6.705], [4.447, 8.896, 6.704], [6.673, 11.12, 6.721], [0.001, 6.654, 8.232], [2.216, 8.876, 8.246], [4.453, 6.686, 8.246], [6.668, 8.908, 8.233], [-0.011, 4.399, 9.865], [2.218, 6.645, 9.83], [4.451, 4.471, 9.831], [6.68, 6.717, 9.865], [0.158, 10.748, 11.313], [2.364, 4.411, 11.389], [4.305, 11.151, 11.39], [6.51, 4.814, 11.314], [-3.457, 10.051, 12.897], [3.334, 3.335, 12.909], [5.435, 5.605, 12.897], [3.335, 7.782, 12.909], [1.236, 9.959, 12.895]], "held_atoms": [0, 1, 2, 3, 4, 5, 6, 7, 8, 9, 10, 11, 12, 13, 14, 15], "kicked_atoms": [36], "direction_of_the_kick": [0, 0, 1], "moves_of_over_0.2_Å_by_the_end_of_the_trial_at_6.058_eV": {"F 36": [-0.1, 0.01, 2.3]}}, "notes_on_the_results": {"doubts": ["At 5.742 eV much binding remained where the trajectory stopped, 0.87 eV (15% of the kick). That usually means that the fragment still shares charge with the slab, which r²SCAN exaggerates. Any further loss to the slab is neglected.", "At 6.058 eV much binding remained where the trajectory stopped, 1.15 eV (19% of the kick). That usually means that the fragment still shares charge with the slab, which r²SCAN exaggerates. Any further loss to the slab is neglected."]}, "run_times": ["r²SCAN relaxation in VASP (62 atoms): 1,367 s on 32 vCPUs (AMD EPYC).", "single point in VASP (r²SCAN), 9 runs (61 to 62 atoms): 173 to 953 s each on 32 vCPUs (AMD EPYC, Intel Xeon).", "single points of a free atom or molecule in VASP, in several spin states (r²SCAN), 2 runs (1 atoms): 45 to 84 s each on 16 vCPUs (AMD EPYC).", "a leg of a r²SCAN trajectory in VASP, 5 runs (62 atoms): 2,562 to 6,159 s each on 32 vCPUs (AMD EPYC, Intel Xeon).", "single points in VASP (r²SCAN, r²SCAN+rVV10, PBEsol, RPBE), 2 runs (61 to 62 atoms): 333 to 424 s each on 32 vCPUs (AMD EPYC).", "single points of a free atom or molecule in VASP, in several spin states (r²SCAN, r²SCAN+rVV10, PBEsol, RPBE) (1 atoms): 59 s on 16 vCPUs (AMD EPYC).", "r²SCAN single point in VASP, with Bader's charges by critic2 (62 atoms): 322 s on 32 vCPUs (AMD EPYC)."]}